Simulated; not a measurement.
{"formula": "PdCu6Au12", "space_group": "R-3", "property": "Bader charges", "method": {"name": "r²SCAN, with Bader's analysis of the density", "program": "our DFT code", "known_error": "In our tests on over 100 crystals, our DFT code's and VASP's mean charges of an element differed by 0.01 e in the median, and by about 0.3 e at most, in perchlorates, where our DFT code's match a calculation with all the electrons."}, "notes": ["A Bader charge is not an oxidation state: in a salt it's usually smaller, and in an alloy it also counts how the atoms share the space.", "Our own script averages the atoms' charges, and gives any maximum of the density on a bond between two like atoms of a non-metal or metalloid to those atoms.", "Electrons between the atoms, as in an electride, count as an atom's unless the density has a maximum there.", "The values leave out spin–orbit coupling."], "structure": {"cell": {"a": 12.22, "c": 6.884}, "sites": [["Pd", "3a", 0, 0, 0], ["Cu", "18f", 0.0324, 0.2814, 0.3306], ["Au", "18f", 0.0066, 0.1406, 0.6622], ["Au", "18f", 0.0645, 0.5587, 0.6721]], "relaxed_in": "r²SCAN", "starting_structure": "a calculated one from the Alexandria database"}, "values": {"mean_charges_e": {"Pd": 0.07, "Cu": 0.37, "Au": -0.19}, "mean_basin_volumes_Å3": {"Pd": 15.2, "Cu": 11.5, "Au": 17.7}}, "ground_state": {"method": "r²SCAN", "program": "our DFT code", "energy_above_hull_meV_per_atom": 24, "magnetic_order": "none"}, "run_times": {"this_property": ["Our DFT code, r²SCAN single point with Bader charges (19 atoms, 7×7×7 k-mesh): 27 s on 16 vCPUs (Intel Xeon)."]}}